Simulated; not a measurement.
{"formula": "ZnV2O6", "space_group": "C2/m", "property": "refractive index and optical absorption", "method": {"name": "r²SCAN by independent particles, moved to HSE06's gap, without excitons, local fields, phonons or spin–orbit coupling", "program": "dft", "known_error": "In our tests on 54 crystals with direct gaps over 1.2 eV, it missed the refractive index measured below the gap by 3% on average, while Abbe numbers were about a quarter too high, and absorption near the edge was often only half the measured."}, "notes": ["The onsets share the error of HSE06's gap. In our tests on 25 oxides of early transition metals to which it gave 2 to 4 eV, HSE06 missed the measured gap, mostly an edge of absorption, by 0.4 eV on average, and was usually too wide.", "Coordinates of k are in the reciprocal axes of the conventional cell.", "The remaining notes are on the crystal's structure and ground state.", "A measured crystal that otherwise matches it is reported with a distortion to a lower symmetry, which the calculated one lacks.", "In our tests on thirteen oxides of pentavalent V, the gap in r²SCAN was from 13% narrower than the measured one to 30% wider, and more often wider."], "structure": {"cell": {"a": 9.265, "b": 3.478, "c": 6.632, "beta": 110.34}, "sites": [["Zn", "2a", 0, 0, 0], ["V", "4i", 0.1959, 0, 0.6607], ["O", "4i", 0.0379, 0, 0.7276], ["O", "4i", 0.3059, 0, 0.4325], ["O", "4i", 0.3458, 0, 0.8888]], "relaxed_in": "r²SCAN", "starting_structure": "a calculated one from the Materials Project"}, "values": {"refractive_index_at_long_wavelengths": 2.3, "electronic_permittivity": 5.31, "refractive_index_at_589_nm": 2.41, "refractive_index_at_589_nm_by_polarisation": {"nearly perpendicular to the ab plane": 2.3, "along b": 2.35, "at 8° from a": 2.56}, "birefringence_at_long_wavelengths": 0.223, "birefringence_at_589_nm": 0.257, "abbe_number": 17, "onset_of_direct_absorption_at_1_per_μm_eV": 3.86, "onset_above_band_gap_eV": 0.04, "onset_of_direct_absorption_at_10_per_μm_eV": 4.35, "direct_absorption_at_589_nm_per_μm": 0, "efficiency_of_an_ideal_solar_cell_0.5_μm_thick_by_direct_absorption_percent": 0.1}, "measured": ["The measured optical gap is 2.09 eV, from a Tauc plot for an indirect gap, at an unstated temperature, by diffuse reflectance, on a powder, for the crystal whose published structure has space group C2 (Lakshminarasimhan et al., Journal of Solid State Chemistry, 2022).", "A measured optical gap includes the effect of vibrations, which usually narrow it, by as much as 1 eV in the widest gaps. The exciton's binding lowers it too, and only some calculations include that. It can lie above a calculated one where the gap is indirect or forbidden, or where it is read from a Tauc plot, which depends on the kind of transition that is assumed."], "ground_state": {"method": "r²SCAN", "program": "dft", "energy_above_hull_meV_per_atom": 4, "magnetic_order": "none"}, "notes_on_the_results": {"notes": ["Every transition is moved up by 1.19 eV, which makes the least direct gap 3.85 eV, as in HSE06. The band gap in HSE06 is 3.82 eV, and without phonons nothing is absorbed between the two.", "The transition across r²SCAN's least direct gap, at a point near k = (0.5, 0.41, −0.55), is weak: its Kane energy 2|p|²/m is 0.22 eV, as a mean over polarisations. No transition at that point up to 3.0 eV higher has a mean Kane energy of 1 eV.", "Some polarisation reaches 1 per μm at 3.85 eV, and at 4.25 eV all of them do, a spread of 0.40 eV.", "Up to 11 eV, the mean ε₂, smoothed, has peaks of 11 at 5.4 eV and 6.9 at 8.0 eV."]}, "run_times": {"this_property": ["HSE06 single point with band energies (9 atoms, 108 k-points, bands at 5 k-points): 67 s on 16 vCPUs (Intel Xeon).", "r²SCAN single point with independent-particle optics, 2 runs (9 atoms, 192 k-points): 9 s (1 k-point for the optics, 24 empty bands) and 3.1 min (34 empty bands) on 4 vCPUs (AMD EPYC).", "Together these used 31 vCPU-minutes."]}}